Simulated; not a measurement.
{"formula": "RbCdFe2Br8", "space_group": "C2/m", "property": "magnetic ordering temperature, exchange couplings and magnons", "method": {"name": "r²SCAN linear response, with a classical Monte Carlo", "program": "The DFT code and UppASD 6.0.2"}, "notes": ["These values belong to the calculated collinear order, which may well not be the real one, and another order would have others.", "The spins are turned slightly, with all the electrons free to relax, and the energy is mapped on E = −Σ J e·e over pairs of unit vectors, so a positive J favours parallel spins.", "The response leaves out the U with which the crystal was relaxed.", "The model leaves out anisotropy, which can hold a collinear order against a small gain.", "The Curie–Weiss temperature is much rougher than an ordering temperature, and can have the wrong sign where couplings compete.", "A coupling's neighbours are the number of such pairs that an atom of its first site has, on average.", "An element's sites are numbered as they come in the structure.", "The remaining notes are on the crystal's structure and ground state.", "r²SCAN+U+rVV10 can choose the wrong magnetic order, or give one to a crystal that really has none."], "caution": "Some of these results are doubtful; see the notes after them.", "structure": {"cell": {"a": 10.877, "b": 7.553, "c": 9.698, "beta": 100.12}, "sites": [["Rb", "2a", 0, 0, 0], ["Cd", "2c", 0, 0, 0.5], ["Fe", "4i", 0.3949, 0, 0.7184], ["Br", "4i", 0.2519, 0, 0.4985], ["Br", "4i", 0.3163, 0, 0.9302], ["Br", "8j", 0.0359, 0.2505, 0.7133]], "relaxed_in": "r²SCAN+U+rVV10 (U = 2.5 eV on Fe)", "starting_structure": "a calculated one from the Alexandria database"}, "values": {"curie_temperature_K": null, "mean_field_temperature_K": 26, "curie_weiss_temperature_K": 26, "model_keeps_the_order": false, "magnon_bandwidth_meV": null, "mean_spins_with_what_they_induce_μB": {"Fe": 4.5}, "chief_couplings": [{"pair": "Fe–Fe", "distance_Å": 5.16, "neighbours": 1, "J_meV": 3.08}, {"pair": "Fe–Fe", "distance_Å": 5.54, "neighbours": 1, "J_meV": 0.72}, {"pair": "Fe–Fe", "distance_Å": 6.12, "neighbours": 2, "J_meV": 1.29}, {"pair": "Fe–Fe", "distance_Å": 6.62, "neighbours": 4, "J_meV": 0.46}, {"pair": "Fe–Fe", "distance_Å": 7.55, "neighbours": 2, "J_meV": -0.44}, {"pair": "Fe–Fe", "distance_Å": 7.75, "neighbours": 2, "J_meV": -0.07}]}, "ground_state": {"method": "r²SCAN+U+rVV10", "program": "dft", "energy_above_hull_meV_per_atom": 94, "magnetic_order": "ferromagnetic", "kind_of_order_is_decided_in_this_method": false}, "notes_on_the_results": {"notes": ["An oxide or a halide without a gap is often a false metal, whose couplings can be far from the real crystal's.", "In this calculation it is a metal. The moments on Br1 (0.17 μB), Br2 (0.22 μB) and Br3 (0.16 μB) count as induced, and not as spins. Induced moments are by Hirshfeld's partitioning.", "All of one atom's couplings add up to: Fe +6.81 meV. The model fades them out between 12 and 24 Å, and each sum is of the faded ones, though the chief couplings are given whole.", "Cooled in UppASD, the model ends in a spiral with a period of about 49 Å, 0.02 meV per spin below this order. That gain is 0.5% of the cooled state's energy. In that state the Fe–Fe pairs at 6.12 Å that are parallel in this order have a mean cosine of +0.89, and the Fe–Fe pairs at 7.55 Å that are parallel in this order have a mean cosine of +0.57.", "In a classical Monte Carlo (UppASD) the cooled state orders at 11 K, against 26 K in mean field. Since that state isn't the collinear order that was calculated, only the mean-field figure, which is nearly the same for both, is given as a value.", "The response is on a k-mesh of 256 points, with a smearing of 0.1 eV.", "A metal's distant couplings converge slowly. In our test on 142 metals of up to 16 atoms, by the force theorem, a k-mesh 1.5 times as fine, with the couplings faded out by 36 Å, changed the mean-field temperature by a median 1%. It changed those stiffnesses and magnon speeds that we would give as values by a median 3%, and one in ten by over 14%, and it reversed the order's stability against small turns in 9 of the metals.", "The remaining notes are on the crystal's structure and ground state.", "The magnetic order is undecided, since the lowest states are too close to rank with confidence.", "The ground state's Fermi level lies about 0.2 eV above a gap of about 0.7 eV, with 1 electron between them for every 12 atoms, and about 0.2 eV below a gap of about 1.3 eV, with 1 hole between them for every 12 atoms.", "The crystal comes out as a metal with its U, which suits insulators: a U favours moments, and an order of charges or orbitals that would open a gap can be missed."]}, "run_times": {"this_property": ["r²SCAN single point (12 atoms, 48 k-points, spin-polarised, light settings): 18 s on 4 vCPUs (AMD EPYC).", "r²SCAN single point with exchange couplings (12 atoms, 256 k-points, spin-polarised): 14 min on 8 vCPUs (Intel Xeon).", "UppASD, classical Heisenberg Monte Carlo temperature scan with the model's ground state (2 spins and 293 couplings per cell, supercells of some thousands of spins): 95 s on 2 vCPUs (AMD EPYC).", "Together these used 1.9 vCPU-hours."]}}